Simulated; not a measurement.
{"formula": "Ti6Fe5Ge", "space_group": "Immm", "property": "magnetic ground state among collinear orders", "method": {"name": "r²SCAN", "program": "dft", "known_error": "On metals of V to Ni other than oxides and halides in our tests, it told rightly whether a magnet has a net moment or is an antiferromagnet in 82 of 96, made strong magnets' net moments 14% too large on average, and gave moments to 13 of 22 that have no magnetic order. Its competing phases and elements may have used any of our builds. Put on one zero, their energies agreed within 0.13 meV per atom in nine of ten, but about one magnetic run in fifty ended in another state."}, "notes": ["The moments are spins alone, and a site's is that within a sphere whose radius is about 0.4 of its atom's shortest bond.", "A label such as Ti1 counts that element's sites, in the structure's order.", "The polarisation is averaged over about 0.1 eV.", "Moments that are too large can reverse the polarisation's sign, as they do in iron.", "r²SCAN puts the magnetic metals Cr, Fe and Co too low in energy beside many of their compounds, so one that has been made can seem unstable, most of all where that element is among its competing phases.", "In our tests r²SCAN made most magnetic metals' net moments too large, a few by over half. A weak moment can be several times too large, and even a large one may not be real."], "caution": "Some of these results are doubtful; see the notes after them.", "structure": {"cell": {"a": 4.278, "b": 6.091, "c": 12.826}, "sites": [["Ti", "4g", 0, 0.2377, 0], ["Ti", "8l", 0, 0.2545, 0.3294], ["Fe", "2b", 0, 0.5, 0.5], ["Fe", "4i", 0, 0, 0.1676], ["Fe", "4j", 0.5, 0, 0.3383], ["Ge", "2c", 0.5, 0.5, 0]], "relaxed_in": "r²SCAN", "starting_structure": "a calculated one from the Alexandria database"}, "values": {"magnetic_order": "ferrimagnetic", "kind_of_order_is_decided_in_this_method": true, "net_moment_μB_per_formula_unit": 2.67, "magnetisation_T": 0.19, "site_moments_μB": {"Ti1": -0.77, "Ti2": -0.81, "Fe1": 2.03, "Fe2": 1.91, "Fe3": 2.03, "Ge": 0.06}, "spin_polarisation_at_fermi_level_percent": 18, "list_of_orders": [{"order": "the ground state's order (spins opposed in all of the Fe1–Ti1 pairs at 2.58 Å, all of the Fe2–Ti2 pairs at 2.59 Å and all at 2.61 Å)", "energy_meV_per_magnetic_atom": 0}, {"order": "spins opposed in all of the Fe1–Ti1 pairs at 2.58 Å (0.2 μB on only 1/3 of the Ti and 1.4 to 1.8 μB on Fe)", "energy_meV_per_magnetic_atom": 105}, {"order": "spins opposed in none of the Fe1–Ti1 pairs at 2.58 Å, all of the Fe2–Ti2 pairs at 2.59 Å and all at 2.61 Å (0.5 μB on Ti)", "energy_meV_per_magnetic_atom": 109}]}, "ground_state": {"method": "r²SCAN", "program": "dft", "energy_above_hull_meV_per_atom": 48}, "notes_on_the_results": {"notes": ["By their coarse meshes of k-points, the list's energies can be several meV off.", "This is the lowest state found from 88 collinear starts. The list's distances and energies, per Fe, are from rougher runs with fewer k-points, on the structure relaxed from parallel spins. Some spins of a parallel start turned over by themselves, so there is no relaxed parallel state to compare with. The list leaves out further states, from +130 up."]}}